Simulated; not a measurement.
{"formula": "NbS", "space_group": "Cm", "property": "plasma frequency and Fermi velocity", "method": {"name": "r²SCAN", "program": "The DFT code and BoltzTraP2 26.3.1", "known_error": "In our tests on 28 metals, its plasma frequencies missed the measured ones by 13% in the median and were mostly too high, most of all in the magnets Fe and FeSn, at 1.7 and 2.6 times the measured."}, "notes": ["BoltzTraP2 interpolated the bands from 6697 irreducible k-points. The sums over the Fermi surface are at 300 K, without spin–orbit coupling. The plasma frequency is Drude's, unscreened. All electrons are taken to have one mean free path λ, which isn't calculated. Correlations that make electrons heavier are left out."], "caution": "Some of these results are doubtful; see the notes after them.", "values": {"plasma_frequency_eV": 1.19, "rms_fermi_velocity_1e5_m_per_s": 2.39, "resistivity_times_mean_free_path_1e-16_ohm_m2": 91.1, "lowest_plasma_frequency_eV": 0.94, "highest_plasma_frequency_eV": 1.46, "resistivity_times_mean_free_path_along_best_axis_1e-16_ohm_m2": 64.0, "resistivity_times_mean_free_path_along_worst_axis_1e-16_ohm_m2": 145}, "structure": {"cell": {"a": 8.633, "b": 3.26, "c": 4.904, "beta": 104.12}, "sites": [["Nb", "2a", 0, 0, 0], ["Nb", "2a", 0.3593, 0, 0.4496], ["S", "2a", 0.0802, 0, 0.5444], ["S", "2a", 0.7318, 0, 0.0793]], "relaxed_in": "r²SCAN", "starting_structure": "a calculated one from the Alexandria database"}, "ground_state": {"method": "r²SCAN", "program": "dft", "energy_above_hull_meV_per_atom": 92, "magnetic_order": "none"}, "notes_on_the_results": {"notes": ["The plasma frequency is 1.46 eV along b, 1.10 at 2° from the normal to the ab plane and 0.94 at 2° from a, with a root mean square of 1.19. On their own k-mesh, these sums have 0.16 states per eV and atom at the Fermi level.", "The resistivity times λ is 64.0 × 10⁻¹⁶ Ω m² along b, 96.3 at 3° from the normal to the ab plane and 145 at 3° from a, with a harmonic mean of 91.1.", "In this method it has few carriers, whose number rests on a slight overlap of the bands, so these figures are only rough.", "The remaining notes are on the crystal's structure and ground state.", "Another structure of this formula, a measured one (COD 1539266) in space group P6_3/mmc, lies 13 meV per atom below the crystal."]}, "run_times": {"this_property": ["r²SCAN single point with band energies, 4 runs (4 atoms, 672 k-points): from 10 s to 15 s (both of those: bands at 320 k-points) on 4 vCPUs (AMD EPYC), summing to 50 s.", "r²SCAN single point with band energies, 4 runs (4 atoms, 672 k-points): from 10 s (bands at 853 k-points) to 18 s (bands at 3,348 k-points) on 16 vCPUs (AMD EPYC), summing to 58 s.", "BoltzTraP2, band interpolation and Boltzmann transport, 3 runs (4 atoms, 2 bands): from 3 s (353 irreducible k-points) to 21 s (2,248 irreducible k-points) on 4 vCPUs (AMD EPYC), summing to 29 s.", "BoltzTraP2, band interpolation and Boltzmann transport (4 atoms, 2 bands, 6,697 irreducible k-points): 1.8 min on 32 vCPUs (Intel Xeon).", "Together these used 79 vCPU-minutes."]}}